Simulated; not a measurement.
{"formula": "InV3O9", "space_group": "C2/c", "property": "band gap", "method": {"name": "HSE06, without phonons or spin–orbit coupling, but for the values that name the coupling", "program": "dft"}, "notes": ["HSE06's band edges were sought on its k-mesh, at points where the ground state's bands lie at or near their edges, and where its own levels pointed to a narrower gap. So a place that symmetry doesn't fix is usually taken from those bands, and is only rough.", "Coordinates of k are in the reciprocal axes of the conventional cell."], "values": {"band_gap_eV": 4.2, "gap_type": "indirect", "valence_top_at": "Γ", "conduction_bottom_at": "near k = (1, 0.2, 0)", "least_direct_gap_eV": 4.25, "least_direct_gap_at": "zone-boundary point k = (1, 0, 0)", "band_gap_with_spin_orbit_eV": 4.2}, "structure": {"cell": {"a": 14.443, "b": 7.193, "c": 10.341, "beta": 125.92}, "sites": [["In", "4c", 0.25, 0.25, 0], ["V", "4e", 0, 0.4651, 0.25], ["V", "8f", 0.1159, 0.1016, 0.1773], ["O", "4a", 0, 0, 0], ["O", "8f", 0.0692, 0.3217, 0.193], ["O", "8f", 0.0967, 0.4039, 0.9025], ["O", "8f", 0.1534, 0.0296, 0.8324], ["O", "8f", 0.2252, 0.1266, 0.1666]], "relaxed_in": "r²SCAN", "starting_structure": "a calculated one from the Alexandria database"}, "ground_state": {"method": "r²SCAN", "program": "dft", "energy_above_hull_meV_per_atom": 0, "band_gap_eV": 3.06, "magnetic_order": "none"}, "notes_on_the_results": {"notes": ["Spin–orbit coupling doesn't change the gap in r²SCAN on this structure, and so is taken not to change HSE06's."], "on_the_method": {"known_error": "In our tests on 35 oxides of early transition metals to which it gave over 4 eV, HSE06's gap was always wider than the measured one, mostly an edge of absorption, by 1.0 eV on average."}}, "run_times": {"this_property": ["HSE06 single point with band energies (26 atoms, 16 k-points, bands at 2 k-points): 30 s on 16 vCPUs (AMD EPYC).", "r²SCAN+SOC single point with band energies (26 atoms, 24 k-points, with a search for the band edges over many further k-points): 24 s on 16 vCPUs (AMD EPYC).", "Together these used 14 vCPU-minutes.", "Of these, the runs added for a study of the band edges with spin–orbit coupling (methods run: r²SCAN+SOC) used 6.4 vCPU-minutes.", "A calculation may also rest on runs that weren't added for it."]}}